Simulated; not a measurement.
{"formula": "Ca2InAlS5", "space_group": "Cmc2_1", "property": "refractive index and optical absorption", "method": {"name": "r²SCAN by independent particles, moved to HSE06's gap, without excitons, local fields, phonons or spin–orbit coupling", "program": "dft", "known_error": "In our tests on 54 crystals with direct gaps over 1.2 eV, it missed the refractive index measured below the gap by 3% on average, while Abbe numbers were about a quarter too high, and absorption near the edge was often only half the measured."}, "notes": ["The onsets share the error of HSE06's gap. In our tests on 150 semiconductors to which it gave 1 to 4 eV, HSE06 missed the measured gap by 0.3 eV on average, and was up to about 1 eV too narrow in ionic ones.", "The remaining notes are on the crystal's structure and ground state.", "The gap in r²SCAN is typically 20 to 30% too narrow, by our tests."], "values": {"refractive_index_at_long_wavelengths": 2.35, "electronic_permittivity": 5.53, "refractive_index_at_589_nm": 2.47, "refractive_index_at_589_nm_by_polarisation": {"along a": 2.47, "along b": 2.46, "along c": 2.48}, "birefringence_at_long_wavelengths": 0.011, "birefringence_at_589_nm": 0.014, "abbe_number": 15, "onset_of_direct_absorption_at_1_per_μm_eV": 3.25, "onset_above_band_gap_eV": 0.19, "onset_of_direct_absorption_at_10_per_μm_eV": 3.58, "direct_absorption_at_589_nm_per_μm": 0, "efficiency_of_an_ideal_solar_cell_0.5_μm_thick_by_direct_absorption_percent": 2.5}, "structure": {"cell": {"a": 3.785, "b": 17.015, "c": 12.076}, "sites": [["Ca", "4a", 0, 0.106, 0], ["Ca", "4a", 0, 0.1275, 0.3491], ["In", "4a", 0, 0.2147, 0.634], ["Al", "4a", 0, 0.4409, 0.2347], ["S", "4a", 0, 0.045, 0.6301], ["S", "4a", 0, 0.2824, 0.987], ["S", "4a", 0, 0.3127, 0.284], ["S", "4a", 0, 0.3609, 0.6675], ["S", "4a", 0, 0.4981, 0.8955]], "relaxed_in": "r²SCAN", "starting_structure": "a calculated one from the Alexandria database"}, "ground_state": {"method": "r²SCAN", "program": "dft", "energy_above_hull_meV_per_atom": 37, "magnetic_order": "none"}, "notes_on_the_results": {"notes": ["Every transition is moved up by 0.46 eV, which makes the least direct gap 3.12 eV, as in HSE06. The band gap in HSE06 is 3.06 eV, and without phonons nothing is absorbed between the two.", "The transition across r²SCAN's least direct gap, at Γ, is forbidden or nearly so: its Kane energy 2|p|²/m is under 0.01 eV. The first transition at that point whose mean Kane energy is 1 eV or more lies 0.08 eV higher.", "Some polarisation reaches 1 per μm at 3.20 eV, and at 3.29 eV all of them do, a spread of 0.09 eV. By axis, it is first reached at 3.28 eV along a, 3.29 eV along b and 3.20 eV along c.", "Up to 10 eV, the mean ε₂, smoothed, has a peak of 11 at 6.5 eV.", "Sunlight (AM1.5G) offers 1.6 mA/cm² above the band gap of 3.06 eV, of which a film 500 nm thick on a mirror, with no reflection at its front, absorbs 1.0 by direct transitions. With only the radiative loss of a perfect absorber with that gap, a film's efficiency would be 2.5%."]}, "run_times": {"this_property": ["HSE06 single point with band energies (18 atoms, 24 k-points, bands at 6 k-points): 66 s on 16 vCPUs (AMD EPYC).", "r²SCAN single point with independent-particle optics, 2 runs (18 atoms, 81 k-points): 56 s (1 k-point for the optics, 54 empty bands) and 17 min (94 empty bands) on 4 vCPUs (AMD EPYC).", "Together these used 88 vCPU-minutes."]}}